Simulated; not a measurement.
{"formula": "MnGe", "space_group": "P2_13", "property": "magnetic moments under pressure", "method": {"name": "r²SCAN, from cells of slightly less and more volume with the shape and atoms relaxed, at 0 K", "program": "dft", "known_error": "In our tests of r²SCAN on three strongly magnetic metals, the net moment's fall with pressure was within 12% of the measured one in two of them, but three times too small in YFe₂, and in 29 crystals whose d ln m/d ln V was 1 or more, another meta-GGA found no magnetic order in half, and typically differed by a factor of two in the rest."}, "notes": ["r²SCAN can give V, Cr or Mn moments that are too large, or that the real metal lacks, and may then make it far too soft. In one test, on ten metals in which a third or more of the atoms were of those elements and had at least 1 μB, three bulk moduli were 24 to 43% below the measured ones, and the rest within 18%.", "The remaining notes are on the crystal's structure and ground state.", "A real form can lie above another if it is made at high pressure or temperature. DFT can also misrank two forms, as r²SCAN puts rutile above anatase, and hcp Co above bcc.", "A non-collinear magnetic order, of which none was calculated, may be lower.", "r²SCAN can give a metal moments that are too large, or that the real one lacks, and can choose the wrong order.", "r²SCAN's large moments on Mn made several metals' volumes over 5% too large in our tests."], "caution": "The crystal's structure or ground state is in some doubt; see the notes after the results.", "values": {"log_moment_slope_with_log_volume": 1.28, "hydrostatic_bulk_modulus_GPa": 76.7}, "measured": ["Measured: bulk modulus 106 GPa (cubic B20, powder, neutron diffraction under pressure)."], "structure": {"cell": {"a": 4.855}, "sites": [["Mn", "4a", 0.3619, 0.3619, 0.3619], ["Ge", "4a", 0.6558, 0.6558, 0.6558]], "relaxed_in": "r²SCAN", "starting_structure": "a calculated one from the Materials Project"}, "ground_state": {"method": "r²SCAN", "program": "dft", "energy_above_hull_meV_per_atom": 88, "magnetic_order": "antiferromagnetic"}, "notes_on_the_results": {"notes": ["With 2% less and more volume (steps of 0.02 in ln V), and the shape and atoms relaxed, in the same magnetic order, the pressure changes by +1.63 and −1.43 GPa, which is a bulk modulus of 76.7 GPa.", "The integral of the spin density's size, which is 1.76 μB per atom, changes by −2.58% when squeezed and by +2.55% when stretched, so d ln m/d ln V is 1.28.", "The remaining notes are on the crystal's structure and ground state.", "Another structure of this formula, one built by analogy with a form of NiGe, in space group P6_3/mmc, lies 57 meV per atom below the crystal.", "In its magnetic order, a distortion strains the crystal by up to 1.0% and shifts atoms by up to 0.04 Å, which is averaged out in the structure that is given."]}, "run_times": {"this_property": ["r²SCAN relaxation in a fixed cell, 9 runs (16 atoms, 350 k-points, spin-polarised): from 98 s (1 step) to 5.5 min (3 steps) on 16 vCPUs (AMD EPYC), summing to 32 min."]}}